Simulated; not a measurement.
{"formula": "SrHfTeO6", "space_group": "P-31c", "property": "orbital make-up of the electronic states", "method": {"name": "r²SCAN, with Löwdin's projections of the states", "program": "our DFT code", "known_error": "In our tests on 61 crystals, our DFT code and VASP agreed within 0.05 eV on a centre and 1 point on a share nine times in ten, but another choice of orbitals often changes a share by 10 to 60% of itself, and typically moves a centre by 0.1 eV, or by 0.3 for an early metal's d and 0.7 for a metal's p."}, "notes": ["Our DFT code projects the states on free atoms' orbitals, made orthogonal by Löwdin's method, and our own script averages over energy, so counts and shares are approximate.", "A shell's centre is the mean energy of the middle 80% of its filled states, over all its element's atoms, and its marks are the means around their 10% and 90% points. Its count includes its share of the bonds, so a formally empty shell has one too.", "What a shell has below the lowest energy that is counted, as in the 2s bands of N, O and F, is left out, so its count can be short.", "Energies are from the valence-band top, and states are counted down to −12 eV, or −17 for Te 5s. A shell may have gaps between its marks, so its centre is a mean and needn't be a level. Weight in a distant band can pull a mark far out, and the centre too.", "The shares of the highest filled and the lowest empty state are means over any states that are degenerate with them. Those within 0.3 eV can differ, since a flatter band nearby can outweigh that state.", "The rest of the states lies in shells that aren't named, such as most elements' outer s, or in no orbital, as between the atoms. Most metals' empty p shells aren't projected on, so their neighbours' counts and shares take in part of that weight.", "The empty d shell of Sr is projected on for the shares, and not for the counts.", "The d shell of Sr is wide enough to take in part of the neighbours' states, so its weight in the filled states can be too high.", "These states are calculated without spin–orbit coupling, which would split Hf 5d and Te 5p.", "The remaining notes are on the crystal's structure and ground state.", "The gap in r²SCAN is typically 20 to 30% too narrow, by our tests."], "structure": {"cell": {"a": 5.388, "c": 10.554}, "sites": [["Sr", "2b", 0, 0, 0], ["Hf", "2c", "1/3", "2/3", 0.25], ["Te", "2d", "2/3", "1/3", 0.25], ["O", "12i", 0.0217, 0.3886, 0.6468]], "relaxed_in": "r²SCAN", "starting_structure": "a calculated one from the Alexandria database"}, "values": {"filled_shells": {"Hf 5d": {"electrons_per_atom": 1.6, "centre_eV": -2.72, "lower_mark_eV": -4.9, "upper_mark_eV": -1.0}, "Te 5s": {"electrons_per_atom": 0.7, "centre_eV": -8.56, "lower_mark_eV": -9.1, "upper_mark_eV": -8.1}, "Te 5p": {"electrons_per_atom": 1.2, "centre_eV": -4.79, "lower_mark_eV": -5.0, "upper_mark_eV": -4.0}, "O 2p": {"electrons_per_atom": 5.0, "centre_eV": -1.82, "lower_mark_eV": -4.7, "upper_mark_eV": -0.4}}, "shares_within_0.3_eV_of_the_valence_band_top_percent": {"O 2p": 96, "Sr 4d": 1, "Hf 5d": 1, "the rest": 2}, "shares_within_0.3_eV_of_the_conduction_band_bottom_percent": {"O 2p": 27, "Te 5s": 25, "Hf 5d": 22, "the rest": 25}, "shares_of_the_highest_filled_state_percent": {"O 2p": 97, "the rest": 2}, "shares_of_the_lowest_empty_state_percent": {"O 2p": 24, "Te 5s": 23, "Hf 5d": 18, "the rest": 36}}, "ground_state": {"method": "r²SCAN", "program": "our DFT code", "energy_above_hull_meV_per_atom": 12, "magnetic_order": "none"}, "run_times": {"this_property": ["Our DFT code, r²SCAN single point with density of states, 2 runs (18 atoms, 108 k-points, 864-point k-mesh for the density of states): 20 to 23 s each on 16 vCPUs (AMD EPYC).", "Of these, the runs added for the analysis of the shells (methods run: r²SCAN) used 6.1 vCPU-minutes.", "Of these, the runs added for the analysis of the band edges (methods run: r²SCAN) used 5.3 vCPU-minutes.", "A calculation may also rest on runs that weren't added for it."]}}